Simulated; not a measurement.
{"formula": "Mo2C", "space_group": "Pbcn", "property": "cell", "units": {"volume": "Å³ per atom", "a": "Å", "b": "Å", "c": "Å"}, "notes": ["A calculated cell leaves out zero-point and thermal expansion, unless its method names them.", "The starting structure is a calculated one from the Materials Project, with 12 atoms in the primitive cell.", "A method without structure_from relaxed the crystal itself. Its time sums all of its runs on this crystal, with any search of magnetic orders. A method with structure_from starts from that ground state, whose runs its time leaves out, and so does one with relaxed_again_from, which then relaxes the crystal by its own method. Runs on elements and free atoms, which many crystals share, are mostly left out too. Machines differ, so like runs' times can differ severalfold. K-points are counted before symmetry."], "calculated": {"learned potentials": [{"method": "MACE-MPA-0 (a learned potential that was trained on PBE), at its own relaxed structure and not DFT's", "program": "UPET 0.3.1; MACE 0.3.16; ASE 3.30", "calculation": "a look by learned potentials", "values": {"volume": 12.4}, "vCPU_hours": 0.22, "longest_run": "The learned potentials MACE-MPA-0, PET-MAD, PET-OMat and PET-OMATPES, relaxation in each (12 atoms): 30 s on 4 vCPUs (Intel Xeon)", "time_is_shared_with": ["PET-MAD", "PET-OMATPES", "PET-OMat"]}, {"method": "PET-MAD (a learned potential that was trained on r²SCAN), at its own relaxed structure and not DFT's", "program": "UPET 0.3.1; MACE 0.3.16; ASE 3.30", "calculation": "a look by learned potentials", "values": {"volume": 12.44}, "vCPU_hours": 0.22, "longest_run": "The learned potentials MACE-MPA-0, PET-MAD, PET-OMat and PET-OMATPES, relaxation in each (12 atoms): 30 s on 4 vCPUs (Intel Xeon)", "time_is_shared_with": ["PET-OMATPES", "PET-OMat", "MACE-MPA-0"]}, {"method": "PET-OMat (a learned potential that was trained on PBE), at its own relaxed structure and not DFT's", "program": "UPET 0.3.1; MACE 0.3.16; ASE 3.30", "calculation": "a look by learned potentials", "values": {"volume": 12.49}, "vCPU_hours": 0.22, "longest_run": "The learned potentials MACE-MPA-0, PET-MAD, PET-OMat and PET-OMATPES, relaxation in each (12 atoms): 30 s on 4 vCPUs (Intel Xeon)", "time_is_shared_with": ["PET-MAD", "PET-OMATPES", "MACE-MPA-0"]}, {"method": "PET-OMATPES (a learned potential that was trained on r²SCAN), at its own relaxed structure and not DFT's", "program": "UPET 0.3.1; MACE 0.3.16; ASE 3.30", "calculation": "a look by learned potentials", "values": {"volume": 12.43}, "vCPU_hours": 0.22, "longest_run": "The learned potentials MACE-MPA-0, PET-MAD, PET-OMat and PET-OMATPES, relaxation in each (12 atoms): 30 s on 4 vCPUs (Intel Xeon)", "time_is_shared_with": ["PET-MAD", "PET-OMat", "MACE-MPA-0"]}], "the local density approximation": [{"method": "LDA", "program": "our DFT code", "values": {"volume": 12.01, "a": 4.68, "b": 5.977, "c": 5.151}, "vCPU_hours": 0.14, "longest_run": "Our DFT code, LDA single point (12 atoms, 588 k-points): 14 s on 4 vCPUs (AMD EPYC)"}], "GGAs": [{"method": "AM05", "program": "VASP 6.6.1", "values": {"volume": 12.14, "a": 4.699, "b": 5.998, "c": 5.168}}, {"method": "BLYP", "program": "our DFT code", "values": {"volume": 13.0, "a": 4.788, "b": 6.149, "c": 5.3}, "vCPU_hours": 0.13, "longest_run": "Our DFT code, BLYP single point (12 atoms, 560 k-points): 16 s on 4 vCPUs (AMD EPYC)"}, {"method": "PBE", "program": "VASP 6.6.1", "values": {"volume": 12.52, "a": 4.75, "b": 6.059, "c": 5.221}}, {"method": "PBE", "program": "our DFT code", "values": {"volume": 12.51, "a": 4.744, "b": 6.061, "c": 5.222}, "vCPU_hours": 0.17, "longest_run": "Our DFT code, PBE single point (12 atoms, 588 k-points): 16 s on 4 vCPUs (AMD EPYC)"}, {"method": "PBEsol", "program": "our DFT code", "values": {"volume": 12.2, "a": 4.705, "b": 6.009, "c": 5.177}, "vCPU_hours": 0.21, "longest_run": "Our DFT code, PBEsol relaxation (12 atoms, 252 k-points, 6 steps): 21 s on 16 vCPUs (Intel Xeon)"}, {"method": "PBEsol", "program": "VASP 6.6.1", "values": {"volume": 12.2, "a": 4.703, "b": 6.01, "c": 5.181}}, {"method": "revPBE", "program": "our DFT code", "values": {"volume": 12.63, "a": 4.757, "b": 6.08, "c": 5.239}, "vCPU_hours": 0.17, "longest_run": "Our DFT code, revPBE single point (12 atoms, 588 k-points): 14 s on 4 vCPUs (AMD EPYC)"}, {"method": "RPBE", "program": "our DFT code", "values": {"volume": 12.67, "a": 4.763, "b": 6.087, "c": 5.245}, "vCPU_hours": 0.15, "longest_run": "Our DFT code, RPBE single point (12 atoms, 588 k-points): 12 s on 4 vCPUs (AMD EPYC)"}], "GGAs with dispersion forces": [{"method": "BEEF-vdW", "program": "VASP 6.6.1", "values": {"volume": 12.55, "a": 4.756, "b": 6.063, "c": 5.221}}, {"method": "optB86b-vdW", "program": "VASP 6.6.1", "values": {"volume": 12.39, "a": 4.729, "b": 6.042, "c": 5.204}}, {"method": "optB88-vdW", "program": "VASP 6.6.1", "values": {"volume": 12.57, "a": 4.745, "b": 6.073, "c": 5.232}}, {"method": "PBE+D3", "program": "our DFT code", "values": {"volume": 12.22, "a": 4.707, "b": 6.011, "c": 5.18}, "vCPU_hours": 0.14, "longest_run": "Our DFT code, PBE+D3 single point (12 atoms, 588 k-points): 13 s on 4 vCPUs (AMD EPYC)"}, {"method": "rev-vdW-DF2", "program": "VASP 6.6.1", "values": {"volume": 12.4, "a": 4.731, "b": 6.044, "c": 5.206}}, {"method": "revPBE+D3", "program": "our DFT code", "values": {"volume": 12.05, "a": 4.686, "b": 5.984, "c": 5.158}, "vCPU_hours": 0.16, "longest_run": "Our DFT code, revPBE+D3 single point (12 atoms, 588 k-points): 14 s on 4 vCPUs (AMD EPYC)"}, {"method": "rVV10", "program": "VASP 6.6.1", "values": {"volume": 12.79, "a": 4.785, "b": 6.106, "c": 5.255}}, {"method": "vdW-DF-cx", "program": "VASP 6.6.1", "values": {"volume": 12.28, "a": 4.711, "b": 6.025, "c": 5.193}}, {"method": "vdW-DF2", "program": "VASP 6.6.1", "values": {"volume": 13.29, "a": 4.833, "b": 6.192, "c": 5.328}}, {"method": "vdW-DF3-opt2", "program": "VASP 6.6.1", "values": {"volume": 12.37, "a": 4.727, "b": 6.039, "c": 5.201}}], "meta-GGAs": [{"method": "LAK", "program": "VASP 6.6.1", "values": {"volume": 12.72, "a": 4.76, "b": 6.106, "c": 5.25}}, {"method": "MS2", "program": "VASP 6.6.1", "values": {"volume": 12.3, "a": 4.723, "b": 6.024, "c": 5.188}}, {"method": "OFR2", "program": "VASP 6.6.1", "values": {"volume": 12.33, "a": 4.712, "b": 6.039, "c": 5.199}}, {"method": "revTPSS", "program": "VASP 6.6.1", "values": {"volume": 12.29, "a": 4.727, "b": 6.018, "c": 5.183}}, {"method": "r²SCAN", "program": "our DFT code", "values": {"volume": 12.41, "a": 4.721, "b": 6.053, "c": 5.211}, "vCPU_hours": 0.15, "longest_run": "Our DFT code, r²SCAN single point with band energies (12 atoms, 300 k-points, bands at 270 k-points): 22 s on 4 vCPUs (Intel Xeon 6975P-C)"}, {"method": "r²SCAN", "program": "VASP 6.6.1", "values": {"volume": 12.41, "a": 4.724, "b": 6.054, "c": 5.209}}, {"method": "r²SCAN", "program": "ABINIT 10.8.3", "values": {"volume": 12.46, "a": 4.73, "b": 6.061, "c": 5.216}}, {"method": "r²SCAN+D3", "program": "our DFT code", "values": {"volume": 12.28, "a": 4.706, "b": 6.031, "c": 5.192}, "vCPU_hours": 0.2, "longest_run": "Our DFT code, r²SCAN+D3 single point (12 atoms, 588 k-points): 20 s on 4 vCPUs (AMD EPYC)"}, {"method": "r²SCAN+D4", "program": "our DFT code", "values": {"volume": 12.33, "a": 4.711, "b": 6.039, "c": 5.2}, "vCPU_hours": 0.18, "longest_run": "Our DFT code, r²SCAN+D4 single point (12 atoms, 588 k-points): 19 s on 4 vCPUs (AMD EPYC)"}, {"method": "r²SCAN+rVV10", "program": "our DFT code", "values": {"volume": 12.34, "a": 4.713, "b": 6.042, "c": 5.201}, "vCPU_hours": 0.3, "longest_run": "Our DFT code, r²SCAN+rVV10 single point (12 atoms, 240 k-points, spin-polarised, light settings): 21 s on 16 vCPUs (Intel Xeon)"}, {"method": "r²SCAN-L", "program": "VASP 6.6.1", "values": {"volume": 12.52, "a": 4.74, "b": 6.071, "c": 5.222}}, {"method": "SCAN", "program": "VASP 6.6.1", "values": {"volume": 12.31, "a": 4.699, "b": 6.041, "c": 5.204}}], "hybrid functionals": [{"method": "B3LYP", "program": "our DFT code", "values": {"volume": 12.59, "a": 4.736, "b": 6.071, "c": 5.254}, "vCPU_hours": 3.8, "longest_run": "Our DFT code, B3LYP relaxation (12 atoms, 72 k-points, 6 steps): 8.9 min on 16 vCPUs (Intel Xeon)"}, {"method": "HSE06", "program": "our DFT code", "values": {"volume": 12.16, "a": 4.691, "b": 6, "c": 5.183}, "vCPU_hours": 2.9, "longest_run": "Our DFT code, HSE06 relaxation (12 atoms, 72 k-points, 6 steps): 4.3 min on 16 vCPUs (AMD EPYC)"}, {"method": "HSE06", "program": "VASP 6.6.1", "values": {"volume": 12.16, "a": 4.741, "b": 5.986, "c": 5.144}}, {"method": "HSE06+D3", "program": "our DFT code", "values": {"volume": 11.81, "a": 4.65, "b": 5.94, "c": 5.13}, "vCPU_hours": 2.5, "longest_run": "Our DFT code, HSE06+D3 relaxation (12 atoms, 72 k-points, 6 steps): 4.1 min on 16 vCPUs (Intel Xeon)"}, {"method": "HSEsol", "program": "our DFT code", "values": {"volume": 11.98, "a": 4.67, "b": 5.97, "c": 5.155}, "vCPU_hours": 2.5, "longest_run": "Our DFT code, HSEsol relaxation (12 atoms, 72 k-points, 6 steps): 4.7 min on 16 vCPUs (Intel Xeon)"}, {"method": "PBE0", "program": "our DFT code", "values": {"volume": 12.16, "a": 4.691, "b": 5.998, "c": 5.186}, "vCPU_hours": 3.3, "longest_run": "Our DFT code, PBE0 relaxation (12 atoms, 72 k-points, 7 steps): 6.0 min on 16 vCPUs (AMD EPYC)"}, {"method": "r²SCAN0", "program": "our DFT code", "values": {"volume": 12.12, "a": 4.681, "b": 5.995, "c": 5.182}, "vCPU_hours": 3.8, "longest_run": "Our DFT code, r²SCAN0 relaxation (12 atoms, 72 k-points, 7 steps): 4.4 min on 16 vCPUs (Intel Xeon)"}, {"method": "r²SCANh", "program": "our DFT code", "values": {"volume": 12.28, "a": 4.711, "b": 6.022, "c": 5.195}, "vCPU_hours": 3.2, "longest_run": "Our DFT code, r²SCANh relaxation (12 atoms, 72 k-points, 10 steps): 5.8 min on 16 vCPUs (AMD EPYC)"}]}, "without_a_value": [{"methods": ["PBE+U in our DFT code"], "why": "Our set-up doesn't run it: PBE+U's Hubbard U and elements' energies were fitted to oxides, and don't hold in an alloy."}]}